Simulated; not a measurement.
{"formula": "Hf2ZrNiPd3As4", "space_group": "Pm", "property": "electric field gradients and quadrupole couplings", "method": {"name": "r²SCAN", "program": "our DFT code", "known_error": "In our tests on 74 crystals, 83 quadrupole couplings of various elements lay typically 10% from the measured ones, and within 25% four times in five, though small ones can be far off."}, "notes": ["The gradients are for atoms at rest. Vzz is the tensor's principal value of largest size. A coupling is the size of eQVzz/h, for the isotope's tabulated quadrupole moment Q (Stone, IAEA, INDC(NDS)-0833, 2021). A site's number counts its element's sites in the structure's order.", "Spin–orbit coupling is left out, which can move the gradients at and beside Hf. In our tests it moved some heavy elements' by next to nothing, and Bi's in Bi₂Se₃ by over half.", "The gradient at Ni is less sure than the known error says. In our repeats of gradients over 0.3 × 10²¹ V/m² that passed our other checks, our DFT code's and VASP's sizes differed by over a quarter at 17 of 48 sites of Ni and 12 of 44 of Ir, against 4% of all others."], "caution": "Some of these results are doubtful; see the notes after them.", "values": {"sites": {"Hf1": {"Vzz_1e21_V_per_m2": -6.57, "asymmetry": 0.07, "isotope": "177Hf", "quadrupole_coupling_size_MHz": 535, "highest_NQR_line_MHz": 115}, "Hf2": {"Vzz_1e21_V_per_m2": 12.0, "asymmetry": 0.92, "isotope": "177Hf", "quadrupole_coupling_size_MHz": 982, "highest_NQR_line_MHz": 191}, "Zr": {"Vzz_1e21_V_per_m2": -3.65, "asymmetry": 0.22, "isotope": "91Zr", "quadrupole_coupling_size_MHz": 15.5, "highest_NQR_line_MHz": 4.61}, "Ni": {"Vzz_1e21_V_per_m2": -1.07, "asymmetry": 0.72, "isotope": "61Ni", "quadrupole_coupling_size_MHz": 4.18, "highest_NQR_line_MHz": 2.26}, "Pd1": {"Vzz_1e21_V_per_m2": null}, "Pd2": {"Vzz_1e21_V_per_m2": null}, "Pd3": {"Vzz_1e21_V_per_m2": null}, "As1": {"Vzz_1e21_V_per_m2": -15.1, "asymmetry": 0.98, "isotope": "75As", "quadrupole_coupling_size_MHz": 114, "highest_NQR_line_MHz": 65.4}, "As2": {"Vzz_1e21_V_per_m2": 2.92, "asymmetry": 0.03, "Vzz_axis": "towards a neighbouring Ni", "isotope": "75As", "quadrupole_coupling_size_MHz": 21.9, "highest_NQR_line_MHz": 11.0}, "As3": {"Vzz_1e21_V_per_m2": 4.06, "asymmetry": 0.09, "Vzz_axis": "towards a neighbouring Pd", "isotope": "75As", "quadrupole_coupling_size_MHz": 30.5, "highest_NQR_line_MHz": 15.3}, "As4": {"Vzz_1e21_V_per_m2": 13.4, "asymmetry": 0.12, "Vzz_axis": "towards a neighbouring Pd", "isotope": "75As", "quadrupole_coupling_size_MHz": 101, "highest_NQR_line_MHz": 50.4}}}, "structure": {"cell": {"a": 6.552, "b": 3.877, "c": 7.56, "beta": 90.45}, "sites": [["Hf", "1a", 0, 0, 0], ["Hf", "1b", 0.4282, 0.5, 0.4839], ["Zr", "1a", 0.5012, 0, 0.8568], ["Ni", "1a", 0.1131, 0, 0.6257], ["Pd", "1a", 0.5866, 0, 0.2366], ["Pd", "1b", 0.3112, 0.5, 0.1133], ["Pd", "1b", 0.8245, 0.5, 0.7303], ["As", "1a", 0.1763, 0, 0.3184], ["As", "1a", 0.7228, 0, 0.5439], ["As", "1b", 0.2091, 0.5, 0.788], ["As", "1b", 0.726, 0.5, 0.0557]], "relaxed_in": "r²SCAN", "starting_structure": "a calculated one from the Open Quantum Materials Database"}, "ground_state": {"method": "r²SCAN", "program": "our DFT code", "energy_above_hull_meV_per_atom": 22, "magnetic_order": "none"}, "notes_on_the_results": {"notes": ["In 10²¹ V/m², Vzz comes out as −3.98 (asymmetry 0.12) at Pd1, +3.76 (asymmetry 0.06) at Pd2 and +1.86 (asymmetry 0.33) at Pd3. That isn't given as a value, since it's what is left of large parts that cancel, on which our codes have disagreed.", "By Löwdin's projections, As1's p orbital along the axis of Vzz holds 1.36 electrons, and the two across it 1.20 each on average; As3's p orbital along the axis of Vzz holds 1.29 electrons, and the two across it 1.31 each on average; As4's p orbital along the axis of Vzz holds 1.19 electrons, and the two across it 1.31 each on average. These counts move charge from anions to cations, so they compare only between sites with like neighbours, and to about 0.03 electron. In our tests an imbalance of under 0.2 electron followed the gradient poorly.", "At Hf1, Hf2, Zr and Ni, a coarser mesh of k-points may change the gradient by up to a quarter, or by 0.04 × 10²¹ V/m² where it is small.", "Where the asymmetry is near 1, Vzz's sign and axis say little."]}, "run_times": {"this_property": ["Our DFT code, r²SCAN single point with electric field gradients, 2 runs (11 atoms): 21 s (448 k-points) and 87 s (924 k-points) on 16 vCPUs.", "Our DFT code, r²SCAN single point (11 atoms, 448 k-points): 57 s on 16 vCPUs (Intel Xeon).", "Together these used 44 vCPU-minutes."]}}